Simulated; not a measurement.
{"formula": "Sn2O(SO4)", "space_group": "P-42_1c", "property": "lattice thermal conductivity", "of": {"temperature_K": 600}, "method": {"name": "the phonons' Boltzmann equation with three-phonon, four-phonon and isotope scattering, and wave-like tunnelling between branches, on forces from r²SCAN", "program": "The DFT code, phono3py 4.13 and FourPhonon 1.3, with our own scripts for the force constants", "known_error": "In our tests near 300 K, some in PBEsol, crystals that were too anharmonic for this method or had imaginary modes came out at 0.3 to 4 times the measured value."}, "notes": ["The crystal is taken as perfectly ordered, and any mixing of its elements on one kind of site, as in a solid solution, would usually lower the conductivity, and greatly if their masses differ widely.", "An element's sites are numbered in the order in which the structure lists them.", "Wavevectors q are in the reciprocal axes of the conventional cell.", "The values leave out spin–orbit coupling.", "The remaining notes are on the crystal's structure and ground state.", "The gap in r²SCAN is typically 20 to 30% too narrow, by our tests."], "caution": "Some of these results are doubtful; see the notes after them.", "structure": {"cell": {"a": 10.979, "c": 8.974}, "sites": [["Sn", "8e", 0.005, 0.1618, 0.1337], ["Sn", "8e", 0.0154, 0.2896, 0.757], ["S", "8e", 0.2072, 0.7925, 0.5078], ["O", "8e", 0.0169, 0.1266, 0.8881], ["O", "8e", 0.102, 0.8322, 0.5989], ["O", "8e", 0.1521, 0.321, 0.438], ["O", "8e", 0.1583, 0.7151, 0.0055], ["O", "8e", 0.1653, 0.1871, 0.65]], "relaxed_in": "r²SCAN", "starting_structure": "a calculated one from the Materials Project"}, "values": {"conductivity_W_per_m_K": null}, "ground_state": {"method": "r²SCAN", "program": "dft", "energy_above_hull_meV_per_atom": 164, "magnetic_order": "none"}, "notes_on_the_results": {"notes": ["The conductivity isn't settled, since at 600 K the calculated widths of its phonons are on average 23.1% of their frequencies, counting none as over 100%, and we trust this perturbation theory only up to 8%. Without four-phonon scattering, whose calculated rates are unsure once they are so high, the mean width would be 8.1%. The fitted force constants give no imaginary phonon.", "The solution itself came to 0.64 W/(m K), as a mean over directions. That and the figures below may be far off, and count as no values. In our tests, crystals that were too anharmonic mostly came out at 0.4 to 0.9 times their measured conductivities, but CuI at 4 times. The force constants were fitted to the forces in 36 randomly displaced supercells, with Born charges found by perturbation theory with r²SCAN.", "By direction, the solution came to 0.62 W/(m K) in the plane of a and b, and 0.68 along c.", "The heat capacity is 2.19 MJ/(m³ K). In displacements as large as classical thermal motion's, the cubic forces are 19% of the harmonic ones. The strongest bonds set that figure, which says little of a loosely held atom. Over all the modes, most of which carry little heat, the phonons' widths are on average 23.1% of their frequencies, and would be 8.1% without four-phonon scattering. Four-phonon collisions make 49% of the scattering of those that carry the heat.", "Half of the heat is carried by phonons below 27 cm⁻¹, and nine tenths below 94, in a spectrum that reaches 1159 and whose widest gap runs from 623 to 958. Half is carried by free paths of over 2.8 nm, in modes that hold 0.44% of the heat capacity. Half is carried by phonons that are faster than 1.5 km/s, and half by those that live longer than 2.0 ps. These medians follow whichever modes still carry the heat, so more scattering can raise them.", "By frequency, in steps of 50 cm⁻¹ from zero, the shares of the heat are 84, 6, 2, 1, 1, 0 and 0%, with 5% above 350. By branch, counted from the lowest at each wavevector, the first 6 carry 30, 24, 13, 5, 9 and 2%, and the other 186 together 17%.", "These are the 8 modes with the largest shares of the heat on this mesh of 45 wavevectors, each with its number of equivalent wavevectors, its frequency, speed and lifetime, and their joint share: branch 3 at q = (0, 0, 1/5), ×2, 27 cm⁻¹, 3.5 km/s, 3.3 ps, 9.7%; branch 1 at q = (1/3, 0, 1/5), ×8, 19 cm⁻¹, 1.4 km/s, 3.7 ps, 9.2%; branch 1 at q = (1/3, 0, 0), ×4, 17 cm⁻¹, 1.6 km/s, 4.2 ps, 8.8%; branch 2 at q = (1/3, 0, 0), ×4, 20 cm⁻¹, 1.8 km/s, 2.9 ps, 7.2%; branch 2 at q = (1/3, 0, 1/5), ×8, 21 cm⁻¹, 1.5 km/s, 2.2 ps, 6.5%; branch 5 at q = (1/3, 0, 1/5), ×8, 38 cm⁻¹, 2.0 km/s, 1.3 ps, 6.4%; branch 1 at q = (0, 0, 1/5), ×2, 15 cm⁻¹, 1.9 km/s, 5.0 ps, 4.2%; branch 2 at q = (0, 0, 1/5), ×2, 15 cm⁻¹, 1.9 km/s, 5.0 ps, 4.2%. The modes nearest Γ also stand for the longer waves that the mesh misses, so their shares, and those of the lowest frequencies, depend on the mesh. The four-phonon rates are sampled at random, so the lifetime and share of a mode that is scattered mostly that way can be far off.", "It would be 16% higher without four-phonon scattering, the same with one isotope of each element, and the same by relaxation times. Tunnelling between modes gives 86% of it, or 0.55 W/(m K), which is left out of the shares of the heat above. Our own correction for the longest sound waves, which phono3py's mesh samples poorly, gives 3% of the conductivity. In grains of 100 nm, whose walls scatter every phonon, it is 0.63 W/(m K), or 98% as much. That includes 0.55 W/(m K) of tunnelling, which was calculated again with the walls' scattering added to the modes' widths. Of the heat in those grains, tunnelling aside, half is carried below 27 cm⁻¹ and nine tenths below 104, and the lowest three branches carry 66%. With tunnelling, the conductivity within such a grain is 0.61 W/(m K) along a, 0.61 along b and 0.67 along c. Tunnelling isn't calculated again for the mean values without four-phonon scattering and with one isotope of each element, but is held at 0.55 W/(m K).", "By the fitted force constants, the lowest optical mode at Γ is 23 cm⁻¹, moving the atoms mostly perpendicular to c, with 64% of its kinetic energy on Sn (52% on Sn2 and 12% on Sn1), 24% on O and 12% on S; and the lowest mode of the waves that double the cell, at X, is 24 cm⁻¹, moving the atoms mostly perpendicular to c, with 70% of its kinetic energy on Sn (40% on Sn2 and 30% on Sn1) and 21% on O. Under 40 cm⁻¹ the fit can be off by tens of cm⁻¹, and can hide a weak instability. A mode can be low because its atoms are heavy, so these shares needn't show which atom is held most loosely.", "At 600 K its phonons are strongly damped. Heat then also shifts their frequencies, which is left out, and can change the value by a third or more. The widths and the four-phonon share may be too high, and the conductivity too low, since the crystal has stiff bonds, with phonons up to 1159 cm⁻¹, and where such bonds swing, as in a molecular ion, this method can overstate four-phonon scattering.", "A separate calculation of its harmonic spectrum, by frozen waves, found no imaginary mode at its own wavevectors.", "The remaining notes are on the crystal's structure and ground state.", "Learned potentials relaxed some other structures of this formula and put them higher, and DFT didn't calculate them, so one may still be lower."]}, "run_times": {"this_property": ["Drawing of randomly displaced supercells: 7 s on 4 vCPUs (Intel Xeon).", "r²SCAN single point, 40 runs: from 22 s (192 atoms, 1 k-point) to 3.1 min (320 atoms, 2 k-points) on 16 vCPUs, summing to 52 min.", "r²SCAN DFPT permittivity and Born charges with their ground state (64 atoms, 3×3×3 k-mesh, further k-points of its own for the field's response): 64 s on 16 vCPUs (Intel Xeon).", "phono3py and FourPhonon, phonon Boltzmann transport with three-phonon scattering and randomly sampled four-phonon processes, after a fit of force constants to given forces (64 atoms, 45 three-phonon q-points): 12 min on 16 vCPUs (AMD EPYC).", "Together these used 17 vCPU-hours."]}}